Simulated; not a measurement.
{"formula": "BiPd2F8", "space_group": "C2/m", "property": "orbital make-up of the electronic states", "method": {"name": "r²SCAN+rVV10, with Löwdin's projections of the states", "program": "our DFT code", "known_error": "In our tests on 61 crystals, our DFT code and VASP agreed within 0.05 eV on a centre and 1 point on a share nine times in ten, but another choice of orbitals often changes a share by 10 to 60% of itself, and typically moves a centre by 0.1 eV, or by 0.3 for an early metal's d and 0.7 for a metal's p."}, "notes": ["Our DFT code projects the states on free atoms' orbitals, made orthogonal by Löwdin's method, and our own script averages over energy, so counts and shares are approximate.", "A shell's centre is the mean energy of the middle 80% of its filled states, over all its element's atoms, and its marks are the means around their 10% and 90% points. Its count includes its share of the bonds, so a formally empty shell has one too.", "What a shell has below the lowest energy that is counted, as in the 2s bands of N, O and F, is left out, so its count can be short.", "Energies are from the Fermi level, and states are counted down to −12 eV, or −17 for Bi 6s. A shell may have gaps between its marks, so its centre is a mean and needn't be a level. Weight in a distant band can pull a mark far out, and the centre too.", "Densities of states are of both spins, and are converged to about 5%, except beside narrow peaks and in dips. Those at the Fermi level are averaged over about 0.1 eV, so beside a steep edge they take in its tail.", "The rest of the states lies in shells that aren't named, such as most elements' outer s, or in no orbital, as between the atoms. Most metals' empty p shells aren't projected on, so their neighbours' counts and shares take in part of that weight.", "These states are calculated without spin–orbit coupling, which would split Bi 6p.", "The remaining notes are on the crystal's structure and ground state.", "Without a U, r²SCAN+rVV10 can turn an insulating oxide or halide with moments into a metal.", "r²SCAN+rVV10 can give a metal moments that are too large, or that the real one lacks, and can choose the wrong order."], "structure": {"cell": {"a": 9.106, "b": 7.299, "c": 4.884, "beta": 102.49}, "sites": [["Bi", "2a", 0, 0, 0], ["Pd", "4i", 0.3781, 0, 0.7289], ["F", "4i", 0.1596, 0, 0.7095], ["F", "4i", 0.4038, 0, 0.2455], ["F", "8j", 0.1245, 0.23, 0.2613]], "relaxed_in": "r²SCAN+rVV10", "starting_structure": "a calculated one from the Alexandria database"}, "values": {"filled_shells": {"Bi 6s": {"electrons_per_atom": 1.8, "centre_eV": -8.91, "lower_mark_eV": -11.0, "upper_mark_eV": -2.5}, "Bi 6p": {"electrons_per_atom": 0.9, "centre_eV": -6.23, "lower_mark_eV": -7.3, "upper_mark_eV": -3.2}, "Pd 4d": {"electrons_per_atom": 8.2, "centre_eV": -2.65, "lower_mark_eV": -6.3, "upper_mark_eV": -1.0}, "F 2p": {"electrons_per_atom": 5.6, "centre_eV": -4.76, "lower_mark_eV": -6.7, "upper_mark_eV": -2.6}}, "states_at_the_fermi_level_per_eV_per_atom": 0.1, "mean_states_per_eV_per_atom_in_ranges_from_the_fermi_level": {"−1.5 to 0 eV": 0.51, "−0.3 to 0 eV": 0.1, "0 to 0.3 eV": 0.12, "0 to 1.5 eV": 0.29}, "shares_at_the_fermi_level_percent": {"Pd 4d": 71, "F 2p": 23, "Bi 6p": 1, "the rest": 6}, "states_at_the_fermi_level_per_eV_per_atom_of_its_element": {"Bi 6s": 0.003, "Bi 6p": 0.008, "Pd 4d": 0.41, "F 2p": 0.033}}, "ground_state": {"method": "r²SCAN+rVV10", "program": "our DFT code", "energy_above_hull_meV_per_atom": 118, "magnetic_order": "antiferromagnetic"}, "notes_on_the_results": {"notes": ["Within 1.5 eV of the Fermi level the density of states, per eV and atom and averaged over about 0.1 eV, is highest (2.06) at −1.40 eV. It stays above half of that from −1.68 to −1.23 eV, which reaches beyond those 1.5 eV. Within 1.5 eV of the Fermi level it is lowest (0.10) at −0.15 eV."]}, "run_times": {"this_property": ["Our DFT code, r²SCAN+rVV10 single point with density of states (11 atoms, 392 k-points, 2,016-point k-mesh for the density of states, spin-polarised): 1.7 min on 16 vCPUs (AMD EPYC)."]}}